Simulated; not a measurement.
{"material": "Cu(111) on Ga₂O₃(100) (β-gallia structure)", "family": "metal films on oxides and halides", "design": {"metal": "Cu(111)", "substrate": "Ga2O3(100)"}, "interface": "Cu(111) on Ga₂O₃(100) (β-gallia structure)", "metal_structure": "fcc", "model": "A clean film on a clean face, at 0 K. It is strained to a common cell with at least six of its atoms to a layer, and never to a smaller one or a multiple of that, even where the two lattices match, so it usually meets the face at many different sites. The work of adhesion is the work to part them, or twice the metal's surface energy if that is less. The contact angle follows from it by the Young–Dupré equation.", "method": "r²SCAN+rVV10 with PAW at 450 eV, in the DFT code. The learned potential PET-MAD searched for the face's reconstruction and the film's placing, and DFT relaxed the lowest that it found, with the ceramic's lower half held and the film's outer layers rigid. There is no dipole correction. Each material's crystal and surface energy, and an insulator's band edges, were calculated once beforehand, and aren't among this design's timed runs.", "check_against_measurements": {"summary": "The work of adhesion was compared with published wetting, mostly read at second hand (Harding 1970, Ogino 1973, Li 1992, Gladkikh 2015, and others). Nearly all is of liquid drops, whose works were divided by 0.78, the median ratio of the liquids' measured tensions to the calculated surface energies. On 46 pairs, changes were 0.73 J/m² off, against 0.84 for predicting none, but changes of substrate alone were no better than predicting none, and Fe, Co and Ni on silica came out about 1 J/m² too low. So the least change is supported only for a change of metal. A single contact angle, fitted to all pairs, does better, at 0.60. Pairs that reacted in the laboratory were left out, though some are allowed here, such as Ti on MgO. The angle was not scored, and the height and the barrier are unchecked. Three pairs that were found later, on Y₂O₃ and BaTiO₃, were missed by 0.4 to 0.6 J/m², and leave those figures nearly as they are. Only 16 of the listed crystals were compared, so the rest are unchecked, as are films of Sb, Bi and compounds.", "properties": {"work of adhesion": {"bar": "missed, with an error in a change of 0.73 J/m² where at most 0.45 was allowed, and 73% of signs right where 80% were needed", "least_change_taken_as_resolved": "0.8 J/m²"}}, "failed": {"a work of adhesion's change between two substrates": "an error in a change of 0.68 J/m², against a bar of 0.45 and 0.60 for predicting no change"}}, "warnings": ["A barrier below about 1 eV may be no barrier at all, since r²SCAN's Fermi level stops near its own conduction edge, which lies up to 0.8 eV below HSE06's."], "work_of_adhesion_J_per_m2": 0.8, "work_to_part_J_per_m2": 0.8, "work_to_part_before_sides_relax_J_per_m2": 0.93, "work_to_part_by_PET_MAD_J_per_m2": 0.51, "given_back_as_sides_relax_J_per_m2": {"film": 0.04, "ceramic": 0.09}, "contact_angle_degrees": 125, "metal_surface_energy_J_per_m2": 1.85, "ceramic_surface_energy_mean_of_both_faces_J_per_m2": 0.88, "first_layer_above_highest_ceramic_atom_angstrom": 2.35, "first_layer_to_nearest_ceramic_atom": {"Cu–O": {"least_angstrom": 2.28, "mean_angstrom": 2.67, "film_atoms": 10, "film_atoms_near_the_least": 4, "near_means_within_angstrom": 0.35}, "Cu–Ga": {"least_angstrom": 2.64, "mean_angstrom": 3.13, "film_atoms": 10, "film_atoms_near_the_least": 4, "near_means_within_angstrom": 0.35}}, "in_the_top_angstrom_of_a_cell_of_the_bare_face": "2 O and 2 Ga", "area_angstrom2": 52.7, "film_principal_strains": [0.0095, -0.049], "angle_as_laid_between_film_shortest_in_plane_bond_and_face_shortest_repeat_degrees": 13.4, "k_mesh": [4, 3, 1], "electron_barrier_with_HSE06_edges_eV": 0.61, "ceramic_HSE06_gap_on_its_mesh_eV": 4.26, "barrier_range_over_the_middle_atoms_eV": 0.52, "barrier_definition": "The bulk's HSE06 conduction edge, lined up on the electrostatic potential at the slab's middle atoms, less the slab's r²SCAN+rVV10 Fermi level. The range is the span of those atoms' line-ups. That span is between single sites of a thin, relaxed slab, and isn't the mean's error. In 173 test designs the innermost atoms alone moved the mean by at most about 0.25 eV.", "bulk_HSE06_and_r2SCAN_edges_seconds_on_16_CPUs": 66, "crystals": ["Ga₂O₃ is indexed in C2/m, with a = 12.210 Å, b = 3.032 Å, c = 5.794 Å, β = 103.8°, as DFT relaxed it."], "structure_relaxed_by_PET_MAD": {"cell_angstrom": [[3.032, 5.794, 0.0], [-6.065, 5.794, 0.0], [0.0, 0.0, 29.632]], "elements": ["O", "O", "O", "O", "O", "O", "Ga", "Ga", "Ga", "Ga", "Ga", "Ga", "O", "O", "O", "O", "O", "O", "Ga", "Ga", "Ga", "Ga", "Ga", "Ga", "O", "O", "O", "O", "O", "O", "O", "O", "O", "O", "O", "O", "Ga", "Ga", "Ga", "Ga", "Ga", "Ga", "O", "O", "O", "O", "O", "O", "Ga", "Ga", "Ga", "Ga", "Ga", "Ga", "O", "O", "O", "O", "O", "O", "Cu", "Cu", "Cu", "Cu", "Cu", "Cu", "Cu", "Cu", "Cu", "Cu", "Cu", "Cu", "Cu", "Cu", "Cu", "Cu", "Cu", "Cu", "Cu", "Cu", "Cu", "Cu", "Cu", "Cu", "Cu", "Cu", "Cu", "Cu", "Cu", "Cu", "Cu", "Cu", "Cu", "Cu", "Cu", "Cu", "Cu", "Cu", "Cu", "Cu"], "positions_angstrom": [[-3.034, 11.416, 5.5], [-0.001, 5.622, 5.5], [-3.034, 5.622, 5.5], [-3.031, 8.907, 5.521], [0.002, 3.113, 5.521], [-3.031, 3.113, 5.521], [-4.549, 4.37, 5.765], [1.515, 4.37, 5.765], [-1.517, 4.37, 5.765], [-3.031, 7.26, 6.404], [0.001, 1.465, 6.404], [0.001, 7.26, 6.404], [-1.515, 7.25, 7.475], [-4.548, 7.25, 7.475], [-1.515, 1.456, 7.475], [-4.548, 4.403, 7.658], [1.517, 4.403, 7.658], [-1.515, 4.403, 7.658], [-3.032, 10.16, 8.669], [0.001, 4.366, 8.669], [-3.032, 4.366, 8.669], [-1.516, 7.35, 9.451], [-4.548, 7.35, 9.451], [-1.516, 1.556, 9.451], [-3.032, 8.558, 9.529], [0.0, 2.764, 9.529], [0.0, 8.558, 9.529], [-3.032, 5.952, 9.618], [0.0, 0.158, 9.618], [0.0, 5.952, 9.618], [-1.517, 7.116, 11.478], [-4.55, 7.121, 11.484], [1.52, 7.121, 11.486], [-4.549, 4.529, 11.56], [1.512, 4.524, 11.576], [-1.515, 4.525, 11.57], [-3.034, 11.528, 11.605], [-0.002, 5.734, 11.606], [-3.033, 5.734, 11.609], [-1.518, 8.712, 12.404], [1.506, 2.914, 12.431], [-1.506, 2.918, 12.429], [-3.03, 8.685, 13.475], [-0.001, 2.892, 13.514], [-0.005, 8.685, 13.47], [-3.032, 5.834, 13.594], [0.006, 0.04, 13.582], [-0.005, 5.835, 13.585], [-1.515, 5.81, 14.618], [-4.55, 5.814, 14.614], [1.518, 5.811, 14.591], [-3.036, 8.695, 15.372], [-0.002, 2.913, 15.436], [-3.034, 2.916, 15.365], [-1.532, 9.994, 15.579], [1.543, 4.226, 15.587], [-1.529, 4.192, 15.551], [-1.5, 7.418, 15.595], [-4.545, 7.416, 15.58], [-1.541, 1.592, 15.607], [-6.634, 11.038, 17.965], [-7.258, 13.358, 17.82], [-9.666, 13.945, 18.005], [-5.411, 15.12, 17.981], [-7.832, 15.714, 17.81], [-4.231, 10.455, 17.795], [-6.016, 17.426, 18.036], [-8.43, 18.03, 17.938], [-4.794, 12.816, 17.778], [-2.995, 14.528, 18.076], [-5.532, 10.105, 20.023], [-6.15, 12.424, 19.929], [-8.566, 12.995, 20.02], [-4.362, 14.132, 20.036], [-6.789, 14.725, 19.954], [-9.187, 15.324, 19.956], [-4.937, 16.461, 20.04], [-7.389, 17.035, 20.004], [-3.752, 11.83, 19.911], [-7.977, 19.351, 20.058], [-4.472, 9.121, 22.076], [-5.078, 11.438, 22.076], [-7.504, 12.018, 22.076], [-3.259, 13.177, 22.076], [-5.684, 13.756, 22.076], [-8.11, 14.336, 22.076], [-3.865, 15.494, 22.076], [-6.291, 16.074, 22.076], [-8.717, 16.653, 22.076], [-6.897, 18.391, 22.076], [-6.493, 11.052, 24.132], [-7.1, 13.37, 24.132], [-9.525, 13.949, 24.132], [-5.28, 15.108, 24.132], [-7.706, 15.687, 24.132], [-4.067, 10.473, 24.132], [-5.887, 17.426, 24.132], [-8.312, 18.005, 24.132], [-4.674, 12.79, 24.132], [-2.854, 14.529, 24.132]]}, "structure_relaxed_by_DFT": {"cell_angstrom": [[3.032, 5.794, 0.0], [-6.065, 5.794, 0.0], [0.0, 0.0, 29.632]], "elements": ["O", "O", "O", "O", "O", "O", "Ga", "Ga", "Ga", "Ga", "Ga", "Ga", "O", "O", "O", "O", "O", "O", "Ga", "Ga", "Ga", "Ga", "Ga", "Ga", "O", "O", "O", "O", "O", "O", "O", "O", "O", "O", "O", "O", "Ga", "Ga", "Ga", "Ga", "Ga", "Ga", "O", "O", "O", "O", "O", "O", "Ga", "Ga", "Ga", "Ga", "Ga", "Ga", "O", "O", "O", "O", "O", "O", "Cu", "Cu", "Cu", "Cu", "Cu", "Cu", "Cu", "Cu", "Cu", "Cu", "Cu", "Cu", "Cu", "Cu", "Cu", "Cu", "Cu", "Cu", "Cu", "Cu", "Cu", "Cu", "Cu", "Cu", "Cu", "Cu", "Cu", "Cu", "Cu", "Cu", "Cu", "Cu", "Cu", "Cu", "Cu", "Cu", "Cu", "Cu", "Cu", "Cu"], "positions_angstrom": [[-3.034, 11.416, 5.5], [-0.001, 5.622, 5.5], [-3.034, 5.622, 5.5], [-3.031, 8.907, 5.521], [0.002, 3.113, 5.521], [-3.031, 3.113, 5.521], [-4.549, 4.37, 5.765], [1.515, 4.37, 5.765], [-1.517, 4.37, 5.765], [-3.031, 7.26, 6.404], [0.001, 1.465, 6.404], [0.001, 7.26, 6.404], [-1.515, 7.25, 7.475], [-4.548, 7.25, 7.475], [-1.515, 1.456, 7.475], [-4.548, 4.403, 7.658], [1.517, 4.403, 7.658], [-1.515, 4.403, 7.658], [-3.032, 10.16, 8.669], [0.001, 4.366, 8.669], [-3.032, 4.366, 8.669], [-1.516, 7.35, 9.451], [-4.548, 7.35, 9.451], [-1.516, 1.556, 9.451], [-3.032, 8.558, 9.529], [0.0, 2.764, 9.529], [0.0, 8.558, 9.529], [-3.032, 5.952, 9.618], [0.0, 0.158, 9.618], [0.0, 5.952, 9.618], [-1.517, 7.121, 11.449], [-4.55, 7.125, 11.453], [1.518, 7.125, 11.453], [-4.548, 4.526, 11.52], [1.514, 4.521, 11.53], [-1.515, 4.522, 11.526], [-3.033, 11.525, 11.612], [0.0, 5.73, 11.613], [-3.032, 5.731, 11.614], [-1.517, 8.718, 12.397], [1.509, 2.92, 12.42], [-1.508, 2.924, 12.417], [-3.028, 8.693, 13.441], [-0.001, 2.896, 13.468], [-0.004, 8.687, 13.436], [-3.032, 5.837, 13.554], [0.002, 0.043, 13.549], [-0.001, 5.838, 13.55], [-1.514, 5.819, 14.595], [-4.549, 5.821, 14.594], [1.517, 5.819, 14.583], [-3.034, 8.706, 15.358], [0.001, 2.919, 15.407], [-3.03, 2.924, 15.349], [-1.523, 9.995, 15.521], [1.542, 4.226, 15.54], [-1.521, 4.196, 15.493], [-1.503, 7.428, 15.543], [-4.545, 7.429, 15.522], [-1.54, 1.608, 15.564], [-6.627, 11.014, 17.953], [-7.246, 13.336, 17.825], [-9.66, 13.921, 17.983], [-5.409, 15.091, 17.977], [-7.83, 15.682, 17.825], [-4.214, 10.437, 17.809], [-6.011, 17.401, 18.006], [-8.428, 18.001, 17.938], [-4.791, 12.787, 17.792], [-2.986, 14.504, 18.043], [-5.538, 10.092, 20.007], [-6.153, 12.413, 19.931], [-8.572, 12.984, 20.003], [-4.352, 14.126, 20.022], [-6.785, 14.716, 19.962], [-9.191, 15.312, 19.956], [-4.938, 16.453, 20.025], [-7.383, 17.027, 19.993], [-3.752, 11.82, 19.926], [-7.976, 19.344, 20.039], [-4.48, 9.14, 22.064], [-5.087, 11.458, 22.064], [-7.513, 12.037, 22.064], [-3.267, 13.196, 22.064], [-5.693, 13.776, 22.064], [-8.119, 14.355, 22.064], [-3.874, 15.514, 22.064], [-6.3, 16.093, 22.064], [-8.726, 16.673, 22.064], [-6.906, 18.411, 22.064], [-6.502, 11.072, 24.12], [-7.108, 13.389, 24.12], [-9.534, 13.969, 24.12], [-5.289, 15.128, 24.12], [-7.715, 15.707, 24.12], [-4.076, 10.492, 24.12], [-5.895, 17.445, 24.12], [-8.321, 18.025, 24.12], [-4.682, 12.81, 24.12], [-2.863, 14.548, 24.12]]}, "run_times": ["search of a film's placings with PET-MAD (100 atoms): 46 s on 16 vCPUs (Intel Xeon).", "r²SCAN+rVV10 relaxation of a slab, 5 runs (40 to 100 atoms): 41 to 247 s each on 16 vCPUs (AMD EPYC, Intel Xeon).", "r²SCAN+rVV10 levels of a slab (100 atoms): 112 s on 16 vCPUs (AMD EPYC)."]}